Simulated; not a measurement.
{"material": "CoSbS", "space_group": "Pmn2_1 (31)", "method": "Plane-wave PAW DFT in our DFT code, on a perfect, fully ordered crystal, which may really be disordered, or stable only at another pressure or temperature. The main method, r²SCAN, relaxed it at 0 K within its space group, and searched its primitive cell for a lower electronic or magnetic state. Its Fermi surface is in r²SCAN, PBEsol, LAK (the meta-GGA of Lebeda, Aschebrock and Kümmel), HSE06 and r²SCAN with spin–orbit coupling, all from that structure and any moments, with no further search. Spin–orbit coupling is left out unless it's named. The interpolated bands were cut into sheets at a row of energies, for a thermal mean at 295 K, and Chambers's formula was summed over the electrons' semiclassical orbits on them, without magnetic breakdown. Except in any section on phonons, the scattering isn't calculated. Every state is assumed to have either the same mean free path λ or the same relaxation time, whose size then cancels from the weak-field Hall coefficient.", "definitions": "The Hall tensor R is that of E = (R B) × J, and is negative for electrons. Its mean is a third of its trace. The Hall density is 1/|eR|, from that mean, and counts the carriers only for a single round pocket. ρλ is the resistivity times an equal path, and its mean is that of the mean conductivity. The Hall mobility is the size of the mean R over the mean resistivity, so in an anisotropic metal it mixes directions. It's left out where the anisotropy is extreme, or puts it above the mobility for every choice of axes. The ballistic conductance is per area of the named plane. x lies along a, y in the plane of a and b, and z at right angles to both.", "tests": "Our tests, as shares of a Hall tensor's largest component (or of 0.5e-10 m³/C, if that is more), for assumed scattering: in the main method, finer meshes and sheets moved about 4,000 metals' tensors at 0 K by a median 0.3%, about one in 100 by over 10%, and the worst by 56%. Our own sum over the triangles stands in for the orbits where the usual sheets failed, where ρλ differs over tenfold between directions, or where the tensors at 0 and 295 K lie very far apart. In PBEsol, VASP with BoltzTraP2 repeated 131 cells of up to 8 atoms within a median 2.5% for equal paths and 5% for equal times, though a tenth were over about 20% off, and the worst 73%. The finer settings moved the mean transverse magnetoresistance at 100 T nm by a median 0.3% of itself and up to 20%, where it's over 0.001%. HSE06's k-mesh is twice as coarse as the others', and neither it nor the phonons' meshes were tested.", "lab_check": "Our Hall coefficients missed their lab check, which was fixed beforehand for equal paths. In 15 nonmagnetic compounds at room temperature, two of them silicides and none an aluminide, the main method's differed from the measured ones by a median 59%, with one sign wrong, and 5 of 14 elements' signs were wrong too. For equal times the compounds' differed by 57%, with no sign wrong. With the phonons' own scattering they differed by 39%, with no sign wrong, in the 14 that gave a value. Most of the measurements are of films or were read off figures, and three doubtful ones were left out. Other studies of three of our worst misses, which we looked for only afterwards, differ from those used by up to tenfold and lie nearer to ours, so these figures may overstate our errors up to twofold.", "doubts": ["Some of these results are doubtful; see the notes after them."], "with_the_phonons'_scattering": "Its phonons weren't calculated, so its stability is unchecked too.", "Hall_coefficient_at_295_K_for_assumed_scattering_1e-10_m3_C": {"r²SCAN": {"equal_mean_free_paths": {"field along a": -95.8, "field along b": 164.0, "field along c": 140.0, "mean": 69.4}, "equal_relaxation_times": {"field along a": 63.8, "field along b": 363.0, "field along c": 291.0, "mean": 240.0}}, "PBEsol": {"equal_mean_free_paths": {"field along a": -29.0, "field along b": 3.88, "field along c": -16.4, "mean": -13.8}, "equal_relaxation_times": {"field along a": -19.0, "field along b": 21.6, "field along c": -10.1, "mean": -2.5}}, "r²SCAN with spin–orbit coupling": {"equal_mean_free_paths": {"field along a": -81.3, "field along b": 198.0, "field along c": 157.0, "mean": 91.2}, "equal_relaxation_times": {"field along a": 135.0, "field along b": 401.0, "field along c": 326.0, "mean": 287.0}}}, "no_result": {"LAK": "It has a gap, or at least no Fermi surface that could be resolved at 0 K.", "HSE06": "It has a gap, or at least no Fermi surface that could be resolved at 0 K."}, "its_mean_for_equal_paths": {"sign": "The methods disagree on its sign.", "range_across_methods_1e-10_m3_C": 105.0, "as_percent_of_their_mean_size": 180.0}, "from_that_mean": {"r²SCAN": {"sign": "as of holes", "Hall_density_1e22_per_cm3": 0.0899, "Hall_density_per_atom": 0.0153, "Hall_mobility_for_each_nm_of_path_cm2_V_s": 1.3}, "PBEsol": {"sign": "as of electrons", "Hall_density_1e22_per_cm3": 0.451, "Hall_density_per_atom": 0.0768, "Hall_mobility_for_each_nm_of_path_cm2_V_s": 1.53}, "r²SCAN with spin–orbit coupling": {"sign": "as of holes", "Hall_density_1e22_per_cm3": 0.0684, "Hall_density_per_atom": 0.0116, "Hall_mobility_for_each_nm_of_path_cm2_V_s": 1.71}}, "by_band_in_r²SCAN_for_equal_paths": {"about": "The bands near the Fermi level, upwards in energy, but for those with next to no part. Two that a screw axis sticks together on a face of the zone count as one.", "bands": [{"percent_of_the_conductivity": 53.0, "part_of_the_mean_Hall_coefficient_1e-10_m3_C": 450.0}, {"percent_of_the_conductivity": 47.0, "part_of_the_mean_Hall_coefficient_1e-10_m3_C": -381.0}]}, "magnetoresistance": {"about": "The rise of the resistivity in a field, in % and to no finer than 0.001, for equal paths. It depends only on the field times the path. A mean is over fields and currents along x, y and z. These values have no lab check.", "transverse_mean": {"r²SCAN": {"100 T nm": 3.4, "1000 T nm": 200.0}, "PBEsol": {"100 T nm": 1.1, "1000 T nm": 65.0}, "r²SCAN with spin–orbit coupling": {"100 T nm": 3.1, "1000 T nm": 190.0}}, "longitudinal_mean": {"r²SCAN": {"100 T nm": 0.23, "1000 T nm": 3.9}, "PBEsol": {"100 T nm": 0.12, "1000 T nm": 4.4}, "r²SCAN with spin–orbit coupling": {"100 T nm": 0.13, "1000 T nm": 1.6}}, "in_r²SCAN_at_100_T_nm": {"field along x": {"current along x": 0.032, "current along y": 4.0, "current along z": 2.2}, "field along y": {"current along x": 3.6, "current along y": 0.37, "current along z": 3.4}, "field along z": {"current along x": 3.1, "current along y": 3.8, "current along z": 0.29}}}, "Fermi_surface": {"r²SCAN": {"rho_lambda_1e-16_ohm_m2": {"along a": 426.0, "along b": 671.0, "along c": 562.0, "mean": 534.0}, "mean_speed_1e5_m_s": 1.78, "ballistic_conductance_1e15_S_m2": {"(001)": 0.0137, "(100)": 0.016, "(010)": 0.0122, "(110)": 0.015, "(101)": 0.0155, "(011)": 0.0125, "(111)": 0.0147}}, "PBEsol": {"rho_lambda_1e-16_ohm_m2": {"along a": 73.0, "along b": 129.0, "along c": 85.2, "mean": 90.5}, "mean_speed_1e5_m_s": 2.65, "ballistic_conductance_1e15_S_m2": {"(001)": 0.0878, "(100)": 0.0927, "(010)": 0.0644, "(110)": 0.0878, "(101)": 0.0914, "(011)": 0.0729, "(111)": 0.0864}}, "r²SCAN with spin–orbit coupling": {"rho_lambda_1e-16_ohm_m2": {"along a": 421.0, "along b": 671.0, "along c": 571.0, "mean": 534.0}, "mean_speed_1e5_m_s": 1.76, "ballistic_conductance_1e15_S_m2": {"(001)": 0.0133, "(100)": 0.0161, "(010)": 0.0118, "(110)": 0.0151, "(101)": 0.0155, "(011)": 0.0127, "(111)": 0.0148}}}, "at_0_K": {"Hall_coefficient_1e-10_m3_C": {"r²SCAN": {"equal_mean_free_paths": {"field along a": -436.0, "field along b": 101.0, "field along c": 169.0, "mean": -55.3}, "equal_relaxation_times": {"field along a": 409.0, "field along b": 1080.0, "field along c": 1120.0, "mean": 871.0}}, "PBEsol": {"equal_mean_free_paths": {"field along a": -30.1, "field along b": 3.18, "field along c": -17.9, "mean": -14.9}, "equal_relaxation_times": {"field along a": -18.4, "field along b": 22.9, "field along c": -9.97, "mean": -1.82}}, "LAK": "It has a gap, or at least no Fermi surface that could be resolved at 0 K.", "HSE06": "It has a gap, or at least no Fermi surface that could be resolved at 0 K.", "r²SCAN with spin–orbit coupling": {"equal_mean_free_paths": {"field along a": 20.5, "field along b": 572.0, "field along c": 617.0, "mean": 403.0}, "equal_relaxation_times": {"field along a": 540.0, "field along b": 1080.0, "field along c": 1130.0, "mean": 914.0}}}, "largest_change_of_a_component_with_finer_meshes_and_sheets_in_r²SCAN": {"equal_mean_free_paths": {"1e-10_m3_C": 2.0, "percent_of_the_largest_component": 0.5}, "equal_relaxation_times": {"1e-10_m3_C": 3.9, "percent_of_the_largest_component": 0.4}}}, "second_code": {"method": "VASP 6.6.1's PBEsol bands on the same structure, interpolated by BoltzTraP2 and summed at 295 K by our own code. That interpolation converges slowly where bands cross, so its values on a coarser mesh are given too.", "Hall_coefficient_1e-10_m3_C_from_8320_distinct_k_points": {"equal_mean_free_paths": {"field along a": -28.5, "field along b": 5.36, "field along c": -17.4, "mean": -13.5}, "equal_relaxation_times": {"field along a": -18.8, "field along b": 23.2, "field along c": -10.4, "mean": -1.99}}, "Hall_coefficient_1e-10_m3_C_from_3420_distinct_k_points": {"equal_mean_free_paths": {"field along a": -28.5, "field along b": 5.91, "field along c": -17.7, "mean": -13.4}, "equal_relaxation_times": {"field along a": -18.9, "field along b": 23.8, "field along c": -10.5, "mean": -1.89}}, "largest_difference_from_dft's_PBEsol_as_percent_of_its_largest_component": {"equal_mean_free_paths": 5.1, "equal_relaxation_times": 7.3}}, "copper_calculated_likewise": {"Hall_coefficient_at_295_K_1e-10_m3_C": {"with_the_phonons'_scattering": {"r²SCAN": -0.399, "PBEsol": -0.389, "RPBE": -0.477}, "equal_mean_free_paths": {"r²SCAN": -0.357, "PBEsol": -0.358, "LAK": -0.35, "HSE06": -0.375}, "equal_relaxation_times": {"r²SCAN": -0.452, "PBEsol": -0.453, "LAK": -0.444, "HSE06": -0.472}}, "transverse_magnetoresistance_at_100_T_nm_percent": {"r²SCAN": 0.027, "PBEsol": 0.027, "LAK": 0.027, "HSE06": 0.028}}, "structure_in_r²SCAN": {"conventional_cell": {"lengths_A": [3.6233, 4.8451, 5.8168], "angles_deg": [90.0, 90.0, 90.0]}, "primitive_vectors_A": [[3.6233, 0.0, 0.0], [0.0, 4.8451, 0.0], [0.0, 0.0, 5.8168]], "fractional_sites": [["Co", 0.0, 0.2199, 0.0], ["Co", 0.5, 0.7801, 0.5], ["Sb", 0.0, 0.4637, 0.3736], ["Sb", 0.5, 0.5363, 0.8736], ["S", 0.0, 0.0433, 0.6352], ["S", 0.5, 0.9567, 0.1352]]}, "notes_on_the_results": {"doubts": ["In r²SCAN and r²SCAN with spin–orbit coupling its Fermi surface is small, so a slight shift of its bands or slight doping could change these values greatly.", "It has a gap, or nearly one, in LAK and HSE06, so it may be no metal. A hybrid's coarse mesh can open a false gap.", "For a field along at least one axis, the Hall coefficient's sign depends on the scattering.", "In r²SCAN its bands' parts of the mean Hall coefficient for equal paths nearly cancel, so unequal scattering could change even its sign."]}, "run_times": ["r²SCAN relaxation of the crystal, with a search for lower electronic states, in our DFT code (6 atoms): 136 s on 32 vCPUs (AMD EPYC).", "r²SCAN Fermi sheets at 295 K, with their orbits in a magnetic field, in our DFT code (6 atoms): 53 s on 16 vCPUs (Intel Xeon).", "r²SCAN Fermi sheets at 0 K, with their orbits in a magnetic field, in our DFT code, 2 runs (6 atoms): 26 to 122 s each on 16 vCPUs (Intel Xeon).", "PBEsol Fermi sheets at 295 K, with their orbits in a magnetic field, in our DFT code (6 atoms): 72 s on 16 vCPUs (Intel Xeon).", "PBEsol Fermi sheets at 0 K, with their orbits in a magnetic field, in our DFT code (6 atoms): 18 s on 16 vCPUs (Intel Xeon).", "LAK Fermi sheets at 295 K, with their orbits in a magnetic field, in our DFT code (6 atoms): 76 s on 16 vCPUs (Intel Xeon).", "LAK Fermi sheets at 0 K, with their orbits in a magnetic field, in our DFT code (6 atoms): 36 s on 16 vCPUs (Intel Xeon).", "HSE06 Fermi sheets at 295 K, with their orbits in a magnetic field, in our DFT code (6 atoms): 120 s on 16 vCPUs (Intel Xeon).", "HSE06 Fermi sheets at 0 K, with their orbits in a magnetic field, in our DFT code (6 atoms): 54 s on 16 vCPUs (AMD EPYC).", "r²SCAN with spin–orbit coupling Fermi sheets at 295 K, with their orbits in a magnetic field, in our DFT code (6 atoms): 72 s on 16 vCPUs (AMD EPYC).", "r²SCAN with spin–orbit coupling Fermi sheets at 0 K, with their orbits in a magnetic field, in our DFT code (6 atoms): 119 s on 16 vCPUs (Intel Xeon)."]}